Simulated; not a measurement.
{"formula": "In3GaSb4", "space_group": "P-43m", "property": "refractive index and optical absorption", "method": {"name": "r²SCAN+rVV10 by independent particles, moved to HSE06's gap, without excitons, local fields, phonons or spin–orbit coupling", "program": "dft"}, "notes": ["The remaining notes are on the crystal's structure and ground state.", "With spin–orbit coupling a gap in r²SCAN+rVV10 is usually too narrow, so it needn't be nearer the real one than the gap without."], "caution": "Some of these results are doubtful; see the notes after them.", "values": {"refractive_index_at_589_nm": null, "onset_of_direct_absorption_at_1_per_μm_eV": null}, "structure": {"cell": {"a": 6.418}, "sites": [["In", "3c", 0, 0.5, 0.5], ["Ga", "1a", 0, 0, 0], ["Sb", "4e", 0.2409, 0.2409, 0.2409]], "relaxed_in": "r²SCAN+rVV10", "starting_structure": "an ordered model of a disordered alloy, made by putting other elements into a structure from the Materials Project or the Crystallography Open Database and relaxing it with the learned potential PET-OMat"}, "ground_state": {"method": "r²SCAN+rVV10", "program": "dft", "energy_above_hull_meV_per_atom": 12, "magnetic_order": "none"}, "notes_on_the_results": {"notes": ["The unshifted direct gap is under 0.15 eV. The dipoles grow as one over that gap, and a shift doesn't shrink them, so the absorption near the edge can be far too high. So none of the figures in these notes is given as a value.", "Optical spectrum by independent particles, in the DFT code with r²SCAN+rVV10, without excitons, local fields, phonons or spin–orbit coupling. Every transition is moved up by 0.29 eV, which makes the least direct gap 0.40 eV, as in HSE06. That is also its band gap.", "The transition across r²SCAN+rVV10's least direct gap, at Γ, is allowed: its Kane energy 2|p|²/m is 15.47 eV, as a mean over polarisations. That is summed over the 3 transitions within about 0.03 eV of the lowest.", "Averaged over polarisations, absorption reaches 1 per μm (10⁴ cm⁻¹) at 0.49 eV, which is 0.08 eV above the band gap of 0.40 eV, and 10 per μm at 1.73 eV. At 589 nm (2.10 eV) it is 35 per μm.", "Up to 7 eV, the mean ε₂ has peaks of 14 at 2.1 eV and 24 at 4.1 eV.", "With the ions held, the mean permittivity is 14.62 in the static limit, for a long-wave index of 3.82. At 589 nm the refractive index is 4.23. That photon's energy lies above the direct gap, so the index there is the real part of a complex one, and can change fast with the wavelength. The index doesn't rise from 656 nm to 486, where it is 4.84 and 3.66, so it has no Abbe number.", "Sunlight (AM1.5G) offers 66.9 mA/cm² above the band gap of 0.40 eV, of which a film 500 nm thick on a mirror, with no reflection at its front, absorbs 63.6. With only the radiative loss of a perfect absorber with that gap, the film's efficiency would be 9.2%.", "The shift exceeds the gap that it corrects, so the strength of the absorption near the edge is uncertain.", "The remaining notes are on the crystal's structure and ground state.", "Another structure of this formula, one from Alexandria in space group I-42m, lies 7 meV per atom below the crystal.", "In r²SCAN+rVV10, a gap as narrow as this crystal's is often half the real one, or less."], "on_the_method": {"known_error": "Our tests don't cover a spectrum that fails its checks."}}, "run_times": {"this_property": ["HSE06 single point with band energies, 2 runs (8 atoms, 54 k-points): 28 s (bands at 1 k-point) and 35 s (bands at 2 k-points) on 16 vCPUs (AMD EPYC).", "r²SCAN+rVV10 single point with independent-particle optics, 2 runs (8 atoms, 128 k-points): 13 s (1 k-point for the optics, 12 empty bands) and 3.3 min (46 empty bands) on 4 vCPUs.", "Together these used 31 vCPU-minutes."]}}